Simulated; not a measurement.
{"formula": "CoPdO2", "space_group": "R-3m", "property": "phonon-limited electrical resistivity", "method": {"name": "Harmonic phonons and their coupling to the electrons by linear response in r²SCAN, without spin–orbit coupling, and then the Boltzmann equation, whose result our own script scales to the converged plasma energy", "program": "dft", "known_error": "In our tests it gave 0.35 to 1.6 times the measured resistivities of 37 compounds, and typically 0.85 times."}, "notes": ["The mesh of phonons stands for a supercell 11 Å wide. The electrons' smearing of 0.4 eV, with which the phonons were calculated, can hide a weak charge-density wave.", "The resistivity that is given without an axis is the inverse of the conductivity's mean over directions, the mean free path is a mean too, and the plasma energy a root mean square.", "In our tests on 20 superconductors, λ in r²SCAN was typically 1.5 times the value inferred from experiment."], "values": {"resistivity_300K_microohm_cm": 5.2, "resistivity_by_axis_300K_microohm_cm": {"a": 3.5, "c": 950}, "resistivity_rise_300K_percent_per_K": 0.38, "resistivity_77K_microohm_cm": 0.74, "resistivity_of_8nm_wire_along_best_of_three_axes_300K_microohm_cm": 8.5, "current_weighted_mean_free_path_300K_nm": 46, "drude_lifetime_300K_fs": 66, "electronic_thermal_conductivity_by_wiedemann_franz_300K_W_per_m_K": 140, "plasma_energy_eV": 3.8, "root_mean_square_fermi_speed_1e6_m_per_s": 0.67, "states_of_both_spins_at_fermi_level_per_eV_per_atom": 0.12, "electron_phonon_coupling_lambda": 0.06, "transport_electron_phonon_coupling": 0.07, "phonon_energy_below_which_half_of_the_transport_coupling_lies_meV": 18}, "measured": ["The measured resistivity is 1070 μΩ cm, along c, at 300 K, on a single crystal (quoted by Mackenzie, arXiv:1612.04948, 2016).", "The measured resistivity is 3.05 μΩ cm, in the basal plane, at room temperature, by multi-contact electrical measurement, on single crystals (Nandi et al., arXiv:1804.01896, 2018).", "A measured resistivity includes scattering by defects, and in a magnet by spins.", "Measured: plasma energy 4.09 eV (single crystal, in the basal plane, Drude fit to the optical conductivity).", "Measured: plasma energy 4.13 eV (in the basal plane, Drude-Lorentz fit to infrared conductivity).", "Measured: resistivity 1070 μΩ cm (single crystal, along c, 300 K).", "Measured: resistivity 2.6 μΩ cm (delafossite, in the basal plane, 300 K, transport).", "Measured: resistivity 3.1 μΩ cm (delafossite 3R, in the basal plane, 295 K, four-wire transport on focused-ion-beam-patterned crystal).", "Measured: resistivity 2100 μΩ cm (delafossite, along c, 298 K).", "Measured: resistivity 3.65 μΩ cm (in the basal plane, 300 K, four top contacts).", "Measured: resistivity 3.05 μΩ cm (in the basal plane, 295 K, ion-beam-patterned bars)."], "structure": {"cell": {"a": 2.825, "c": 17.749}, "sites": [["Co", "3a", 0, 0, 0], ["Pd", "3b", 0, 0, 0.5], ["O", "6c", 0, 0, 0.3874]], "relaxed_in": "r²SCAN", "starting_structure": "a calculated one from the Materials Project"}, "ground_state": {"method": "r²SCAN", "program": "dft", "energy_above_hull_meV_per_atom": 0, "magnetic_order": "none"}, "notes_on_the_results": {"notes": ["In μΩ cm, the resistivity is 1207 times the transport coupling, λ_tr, over the square of the plasma energy in eV, times 0.92 for how fully 300 K excites the phonons, and times 0.96 for the rest: the current favours the states that scatter least, and the bands change within kT of the Fermi level. The rise with temperature and the value at 77 K are by Ziman's formula, which at 77 K lay 10 to 80% above the full Boltzmann equation in our tests.", "The wire is a square one along a, the best of three directions at right angles, whose walls scatter every electron diffusely.", "The mean free path isn't scaled to the converged plasma energy, and its convergence with the mesh for the Fermi surface wasn't checked. With an eighth of the points on the mesh for the Fermi surface, the resistivity comes out 4% lower, and changes by up to 24% along single directions, and the wire's differs by 19%. That is usually mostly the coarser mesh's own error, and no error bar. The full mesh's density of states is within 3% of the converged one. The phonons' own mesh wasn't refined."]}, "run_times": {"this_property": ["r²SCAN single point (4 atoms, 256 k-points): 2 s on 4 vCPUs (AMD EPYC).", "r²SCAN relaxation (4 atoms, 1,323 k-points, 4 steps): 11 s on 4 vCPUs (AMD EPYC).", "r²SCAN relaxation (4 atoms, 5,776 k-points, 3 steps): 23 s on 16 vCPUs (AMD EPYC).", "r²SCAN DFPT electron–phonon coupling with its ground state, Boltzmann resistivity and Eliashberg equations (4 atoms, 864 k-points, 32-point q-mesh, 16,384-point fine k- and q-mesh): 95 min on 16 vCPUs (AMD EPYC).", "Together these used 26 vCPU-hours."]}}